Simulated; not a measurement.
{"formula": "RbTl2AlF6", "space_group": "R-3m", "property": "refractive index and optical absorption", "method": {"name": "r²SCAN by independent particles, moved to HSE06's gap, without excitons, local fields, phonons or spin–orbit coupling", "program": "dft", "known_error": "In our tests on 54 crystals with direct gaps over 1.2 eV, it missed the refractive index measured below the gap by 3% on average, while Abbe numbers were about a quarter too high, and absorption near the edge was often only half the measured."}, "notes": ["The onsets share the error of HSE06's gap. In our tests on ten halides of Tl or Pb, HSE06 without spin–orbit coupling missed the measured gap by 0.3 eV on average, either way.", "In our tests on five halides of Tl or Pb, HSE06's gap with the coupling was 0.4 to 1.0 eV narrower than the measured one.", "Coordinates of k are in the reciprocal axes of the conventional cell.", "The remaining notes are on the crystal's structure and ground state.", "Without spin–orbit coupling, the gap in r²SCAN of a halide of Tl or Pb is typically about 10% too narrow.", "With spin–orbit coupling a gap in r²SCAN is usually too narrow, so it needn't be nearer the real one than the gap without."], "caution": "Some of these results are doubtful; see the notes after them.", "values": {"refractive_index_at_long_wavelengths": 1.64, "electronic_permittivity": 2.68, "refractive_index_at_589_nm": 1.66, "refractive_index_at_589_nm_by_polarisation": {"across c": 1.66, "along c": 1.65}, "birefringence_at_long_wavelengths": 0.011, "birefringence_at_589_nm": 0.011, "abbe_number": 37, "onset_of_direct_absorption_at_1_per_μm_eV": 5.8, "onset_above_band_gap_eV": 0.0, "onset_of_direct_absorption_at_10_per_μm_eV": 5.94, "direct_absorption_at_589_nm_per_μm": 0, "efficiency_of_an_ideal_solar_cell_0.5_μm_thick_by_direct_absorption_percent": 0.0}, "structure": {"cell": {"a": 5.891, "c": 18.258}, "sites": [["Rb", "3a", 0, 0, 0], ["Tl", "6c", 0, 0, 0.2205], ["Al", "3b", 0, 0, 0.5], ["F", "18h", 0.1474, 0.8526, 0.5561]], "relaxed_in": "r²SCAN", "starting_structure": "a calculated one from the Alexandria database"}, "ground_state": {"method": "r²SCAN", "program": "dft", "energy_above_hull_meV_per_atom": 2, "magnetic_order": "none"}, "notes_on_the_results": {"notes": ["Every transition is moved up by 0.74 eV, which makes the least direct gap 5.80 eV, as in HSE06. That is also its band gap.", "The transition across r²SCAN's least direct gap, at the zone-boundary point k = (0, 0.5, 1), is allowed: its Kane energy 2|p|²/m is 3.44 eV, as a mean over polarisations (4.0 across c and 2.4 along c).", "Up to 13 eV, the mean ε₂, smoothed by 0.1 eV, has peaks of 3.5 at 6.9 eV, 4.1 at 8.3 eV, 1.2 at 10.8 eV and 0.79 at 11.6 eV.", "Spin–orbit coupling, which is left out, narrows the least direct gap by 0.20 eV, and may move the onsets by as much."]}, "run_times": {"this_property": ["HSE06 single point with band energies (10 atoms, 25 k-points, bands at 4 k-points): 10 s on 16 vCPUs (AMD EPYC).", "r²SCAN single point with independent-particle optics (10 atoms, 108 k-points, 77 bands, k·p interpolation between the k-points): 25 s on 4 vCPUs (AMD EPYC).", "r²SCAN single point with independent-particle optics (10 atoms, 108 k-points, 1 k-point for the optics, 23 empty bands): 7 s on 4 vCPUs (AMD EPYC).", "Together these used 4.8 vCPU-minutes."]}}